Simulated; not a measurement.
{"formula": "VNi12Sn3", "space_group": "P4/mmm", "property": "relaxed structure and formation energy", "method": {"name": "r²SCAN", "program": "dft", "known_error": "On alloys and other crystals with few anions or none in our tests, it missed measured formation enthalpies by 0.05 eV per atom and volumes by 1.5% on average. Its competing phases and elements may have used any of our builds. Put on one zero, their energies agreed within 0.13 meV per atom in nine of ten, but about one magnetic run in fifty ended in another state."}, "notes": ["A learned potential took the relaxation's first steps, and DFT finished it. No distortion of lower symmetry was looked for, except any that an order of spins or orbitals brings, so the crystal may be unstable against one.", "The values with spin–orbit coupling rest on a further run, with no atom moved. All the others leave it out.", "The hull is built from a list of measured and predicted phases of these elements, in the same method. Most of those were relaxed by a learned potential and then loosely by DFT, which in a few left the potential's cell as it was.", "In our tests the cohesive energies of 22 transition metals missed by 0.4 eV per atom on average, and a compound carries its elements' errors in proportion.", "The states at the Fermi level are averaged over about 0.1 eV.", "A label such as Ni1 counts that element's sites, in the structure's order.", "The formation energy is relative to bcc V, ferromagnetic fcc Ni and grey Sn.", "Our list of phases has no other structure of this formula, so none was compared.", "r²SCAN puts grey tin, the reference for Sn, about 0.1 eV per atom too far below white tin, the metal (against the real difference in Mehl et al., arXiv:2010.07168). So a metal's formation energy can be about 0.1 eV too high for each Sn atom, as our fit to measured intermetallics also finds, with a wide scatter. That changes its energy above the hull only where elemental Sn is a competing phase."], "values": {"formation_energy_eV_per_atom": -0.152, "energy_above_hull_meV_per_atom": 5, "cohesive_energy_eV_per_atom": 4.55, "band_gap_eV": 0.0, "states_at_fermi_level_per_eV_per_atom": 0.27, "unenhanced_sommerfeld_coefficient_mJ_per_K2_per_mol_of_atoms": 0.65, "density_g_per_cm3": 9.52, "volume_Å3_per_atom": 12.11, "magnetic_order": "none", "formation_energy_with_spin_orbit_eV_per_atom": -0.152, "band_gap_with_spin_orbit_eV": 0.0, "states_at_fermi_level_with_spin_orbit_per_eV_per_atom": 0.28, "dimensions_of_bonding": 3, "is_polar": false, "nearest_neighbours_Å": {"Ni–Ni": 2.45, "V–Ni": 2.45, "Ni–Sn": 2.58}, "neighbours": {"V": "12 Ni (8 at 2.45 and 4 at 2.58 Å) [cuboctahedron]", "Ni1": "8 Ni at 2.45 Å and 4 V at 2.58 Å [cuboctahedron]", "Ni2, Ni3 and Ni5": "4 Sn at 2.58 to 2.61 Å and 8 Ni at 2.58 to 2.62 Å [cuboctahedron]", "Ni4": "2 V at 2.45 Å, 8 Ni (2 at 2.45, 4 at 2.58 and 2 at 2.62 Å) and 2 Sn at 2.65 Å [cuboctahedron]", "Sn1 and Sn2": "12 Ni at 2.58 to 2.65 Å [cuboctahedron]"}, "shortest_distances_of_other_pairs_Å": {"V–Sn": 3.55, "V–V": 3.65, "Sn–Sn": 3.65}, "lowest_mixture_of_other_formulas": [{"formula": "Ni3Sn2", "space_group": "Pnma", "share_of_atoms": 0.469, "formation_energy_eV_per_atom": -0.215, "structure_is_from": "the Materials Project"}, {"formula": "Ni", "share_of_atoms": 0.281}, {"formula": "VNi3", "space_group": "I4/mmm", "share_of_atoms": 0.25, "formation_energy_eV_per_atom": -0.223, "structure_is_from": "the Materials Project"}], "energy_above_that_mixture_meV_per_atom": 5}, "structure": {"cell": {"a": 3.655, "c": 14.507}, "sites": [["V", "1a", 0, 0, 0], ["Ni", "1c", 0.5, 0.5, 0], ["Ni", "1d", 0.5, 0.5, 0.5], ["Ni", "2h", 0.5, 0.5, 0.2424], ["Ni", "4i", 0, 0.5, 0.1127], ["Ni", "4i", 0, 0.5, 0.3716], ["Sn", "1b", 0, 0, 0.5], ["Sn", "2g", 0, 0, 0.2448]], "relaxed_in": "r²SCAN", "before_relaxation": {"source": "a calculated one from the Alexandria database", "space_group": "P4/mmm", "cell": {"a": 3.698, "c": 14.68}, "sites": [["V", "1a", 0, 0, 0], ["Ni", "1c", 0.5, 0.5, 0], ["Ni", "1d", 0.5, 0.5, 0.5], ["Ni", "2h", 0.5, 0.5, 0.2423], ["Ni", "4i", 0, 0.5, 0.1126], ["Ni", "4i", 0, 0.5, 0.3717], ["Sn", "1b", 0, 0, 0.5], ["Sn", "2g", 0, 0, 0.2449]]}}, "notes_on_the_results": {"notes": ["The relaxed crystal is itself among the listed phases, one from Alexandria.", "No lower state came from starting with parallel spins."]}, "run_times": {"relaxation_and_ground_state": ["The learned potential PET-OMat, first guess at the structure, which DFT may not use (16 atoms): 13 s on 4 vCPUs (AMD EPYC).", "r²SCAN single point, 4 runs (16 atoms): from 12 s (50 k-points, spin-polarised) to 75 s (256 k-points, spin-polarised, light settings) on 4 vCPUs, summing to 2.5 min.", "r²SCAN single point (16 atoms, 1,176 k-points): 19 s on 16 vCPUs (Intel Xeon).", "r²SCAN relaxation (16 atoms, 196 k-points, 5 steps): 7 s on 16 vCPUs (AMD EPYC).", "r²SCAN single point with band energies (16 atoms, 256 k-points, bands at 130 k-points): 15 s on 16 vCPUs (AMD EPYC).", "r²SCAN single point with density of states (16 atoms, 98 k-points, 784-point k-mesh for the density of states): 9 s on 16 vCPUs (AMD EPYC).", "r²SCAN+SOC single point with density of states (16 atoms, 98 k-points, 784-point k-mesh for the density of states): 32 s on 16 vCPUs (AMD EPYC).", "Together these used 33 vCPU-minutes."]}}